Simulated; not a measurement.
{"material": "Hf₅Si₃ on c-BN(001)", "family": "contacts to nitride semiconductors", "design": {"semiconductor": "c-BN", "face": "(001)", "contact": "Hf5Si3"}, "name": "Hf₅Si₃ on c-BN(001)", "semiconductor": "c-BN", "semiconductor_face": "(001)", "contact": "Hf5Si3", "contact_structure": "Mn₅Si₃ type", "contact_space_group": "P6_3/mcm", "spin": "none, so any magnetic order is left out", "terminating_element": null, "segregated_element": null, "method": "Periodic cells of alternating semiconductor and contact, each with two interfaces and its own orientation of the contact, which takes the strain. The learned potential PET-MAD chose each cell's endings and arrangement. Our DFT code then relaxed all but the semiconductor's middle in r²SCAN (PAW, 480 eV). A barrier joins r²SCAN's Fermi level to the bulk's HSE06 band edges through the electrostatic potential in that middle, with spin–orbit coupling in the valence edge. It and the interface energy are means of the cell's two interfaces. The interface energy is against the bulk semiconductor and the strained contact, whose strain energy is the learned potential's, at the chemical potentials given, which are in the middle of any range that is left free, and against the pure element for any added atoms. That with no reservoir has each cell at the potentials that favour it least, of those that the two crystals allow. A relaxation has settled once its forces are under 0.12 eV/Å and the next step promises under 0.03 eV, or once they are under 0.35 eV/Å and two steps have gained under 0.03 eV.", "check_against_measurements": {"summary": "This method failed its comparison with measurements on such contacts. Against published electron barriers of 13 contacts on GaN and AlN, it was 1.16 eV off (root mean square), though studies of n-type and p-type layers differ by more than that among themselves. Within one study, the difference between two contacts was 1.00 eV off, which is worse than the 0.42 eV of predicting none. AlGaN₂, BN, most compounds and interface energies are unchecked. That comparison came before the search was made to favour stoichiometric faces, and a rerun of most of its cases was still worse than predicting none. The calculated gaps of GaN and AlN are 3.15 and 5.61 eV, against a measured 3.43 (Liu et al., MRS Proceedings) and 6.02 (Physical Review B 82, 075208, 2010). So these values are this method's, and aren't known to be a real contact's.", "properties": {}}, "notes": ["with one cell, the barrier is that of the arrangement found, and another search could give a different one", "every interface is clean and at 0 K; the search lets the outer 3 to 4 Å of each crystal mix, which for a reactive metal can take up most or all of the contact, as that may be only 11 Å thick", "the search is short and can miss the lowest arrangement, and the barriers have no image lowering or band bending", "the k-mesh is shifted to leave out the zone's centre, so states at a band's very edge aren't sampled; a negative barrier means that the Fermi level lies in the band, and its size is rough", "VASP supplied the band edges' small steps from the k-mesh to the true extrema, and the spin–orbit shift", "in choosing the cells, any more or less N than a stoichiometric face has was priced at whichever end of the semiconductor's range of chemical potentials favours it least"], "electron_barrier_eV": 3.62, "hole_barrier_eV": 2.16, "hse06_band_gap_eV": 5.78, "interface_energy_J_per_m2": 2.94, "interface_energy_with_no_reservoir_J_per_m2": 4.14, "values_are": "means over the cells", "cells_without_a_result": 0, "barrier_standard_error_eV": 0.27, "barrier_standard_error_is": "from the 0.27 eV by which such a contact's cells usually scatter", "chemical_potentials_against_the_elements_eV": {"B": -1.32, "N": -1.32, "Hf": -0.63, "Si": -1.05}, "cells": [{"contact_face": "(10-10)", "contact_strains_percent": [-2.5, -6.8], "area_angstrom2": 39.2, "formula": "B55Hf23N58Si12", "electron_barrier_eV": 3.62, "hole_barrier_eV": 2.16, "interface_energy_J_per_m2": 2.94, "k_mesh": [6, 4, 1], "largest_force_eV_per_angstrom": 0.267, "relaxation_settled": true, "thickest_mixed_layer_angstrom": 0.0, "contact_atoms": 35, "contact_atoms_over_3.6_angstrom_from_the_semiconductors": 24, "structure_from_the_learned_potential": {"lattice_angstrom": [[5.11, 0.0, 0.0], [0.0, 7.665, 0.0], [1.281, -1.236, 33.244]], "species": ["Hf", "Hf", "Si", "Si", "Si", "Si", "Hf", "Hf", "Hf", "Hf", "N", "N", "N", "N", "B", "B", "B", "B", "B", "B", "N", "N", "N", "N", "N", "N", "B", "B", "B", "B", "B", "B", "N", "N", "N", "N", "N", "N", "B", "B", "B", "B", "B", "B", "N", "N", "N", "N", "N", "N", "B", "B", "B", "B", "B", "B", "N", "N", "N", "N", "N", "N", "B", "B", "B", "B", "B", "B", "N", "N", "N", "N", "N", "N", "B", "B", "B", "B", "B", "B", "N", "N", "N", "N", "N", "N", "B", "B", "B", "B", "B", "B", "N", "N", "N", "N", "N", "N", "B", "B", "B", "B", "B", "B", "N", "N", "N", "N", "N", "N", "B", "B", "B", "B", "B", "B", "N", "N", "N", "N", "N", "N", "B", "Hf", "Hf", "Hf", "Si", "Hf", "Si", "Hf", "Hf", "Hf", "Hf", "Hf", "Si", "Si", "Si", "Si", "Hf", "Hf", "Hf", "Hf", "Hf", "Si", "Hf", "Si", "Hf", "Hf"], "cartesian_positions_angstrom": [[1.283, 4.999, -12.433], [3.831, 4.998, -12.43], [0.005, 7.355, -11.931], [2.546, 2.614, -11.888], [0.01, 3.475, -10.666], [2.56, 6.567, -10.626], [3.843, 1.179, -9.876], [1.268, 1.132, -9.788], [5.108, 5.928, -9.547], [2.549, 3.976, -9.398], [3.792, 2.436, -8.162], [1.318, 2.473, -8.152], [1.285, 5.172, -8.083], [3.82, 5.19, -8.077], [0.001, 2.558, -7.355], [2.555, 2.513, -7.267], [2.55, 5.176, -7.23], [5.112, 5.086, -7.226], [0.392, 7.673, -7.136], [2.137, 0.011, -6.977], [5.099, 3.815, -6.348], [-0.002, 1.278, -6.34], [2.552, 3.831, -6.315], [2.564, 6.422, -6.296], [2.557, 1.259, -6.29], [0.006, 6.392, -6.309], [1.27, 3.823, -5.441], [3.831, 3.82, -5.437], [3.846, 1.259, -5.423], [3.848, 6.42, -5.412], [1.251, 1.298, -5.384], [1.261, 6.38, -5.37], [3.835, 2.552, -4.515], [3.833, 5.111, -4.53], [1.274, 5.101, -4.511], [1.269, 2.563, -4.506], [3.833, 7.67, -4.506], [1.269, 0.006, -4.504], [2.557, 0.002, -3.61], [2.557, 2.557, -3.611], [2.56, 5.106, -3.614], [5.103, 0.004, -3.607], [5.103, 2.559, -3.604], [5.102, 5.104, -3.611], [2.555, 1.278, -2.71], [2.555, 3.832, -2.71], [2.555, 6.387, -2.71], [5.11, 1.278, -2.71], [5.11, 3.832, -2.71], [5.11, 6.387, -2.71], [3.832, 6.387, -1.807], [3.832, 1.278, -1.807], [3.832, 3.832, -1.807], [1.278, 6.387, -1.807], [1.278, 1.278, -1.807], [1.278, 3.832, -1.807], [3.832, 7.665, -0.903], [3.832, 2.555, -0.903], [3.832, 5.11, -0.903], [1.278, 7.665, -0.903], [1.278, 2.555, -0.903], [1.278, 5.11, -0.903], [0.0, 5.11, 0.0], [0.0, 0.0, 0.0], [0.0, 2.555, 0.0], [2.555, 5.11, 0.0], [2.555, 0.0, 0.0], [2.555, 2.555, 0.0], [0.0, 6.387, 0.903], [0.0, 1.278, 0.903], [0.0, 3.832, 0.903], [2.555, 6.387, 0.903], [2.555, 1.278, 0.903], [2.555, 3.832, 0.903], [1.278, 3.832, 1.807], [1.278, 6.387, 1.807], [1.278, 1.278, 1.807], [3.832, 3.832, 1.807], [3.832, 6.387, 1.807], [3.832, 1.278, 1.807], [1.278, 5.11, 2.71], [1.278, 7.665, 2.71], [1.278, 2.555, 2.71], [3.832, 5.11, 2.71], [3.832, 7.665, 2.71], [3.832, 2.555, 2.71], [2.555, 2.555, 3.606], [2.555, 5.114, 3.604], [2.557, -0.007, 3.604], [0.002, 2.553, 3.603], [0.002, 5.107, 3.605], [-0.0, -0.001, 3.608], [5.111, 3.833, 4.503], [2.552, 3.839, 4.504], [5.115, 1.274, 4.508], [0.002, 6.384, 4.508], [2.553, 1.267, 4.499], [2.56, 6.386, 4.514], [3.834, 3.825, 5.396], [3.832, 1.289, 5.393], [1.276, 3.836, 5.402], [3.839, 6.379, 5.407], [1.282, 1.268, 5.403], [1.279, 6.386, 5.416], [3.833, 2.563, 6.278], [1.28, 2.551, 6.279], [3.835, 7.655, 6.301], [3.833, 5.107, 6.319], [1.276, 5.119, 6.327], [1.281, 7.651, 6.33], [2.527, 2.558, 7.207], [0.034, 2.562, 7.204], [2.606, 0.026, 7.221], [5.067, 0.035, 7.221], [2.577, 5.066, 7.236], [5.09, 5.064, 7.238], [2.595, 1.306, 8.069], [5.084, 1.312, 8.072], [2.55, 3.808, 8.094], [0.008, 3.807, 8.097], [5.072, 6.385, 8.228], [2.606, 6.383, 8.232], [3.839, 6.201, 9.076], [1.284, 0.321, 9.285], [3.836, 2.583, 9.366], [1.281, 4.829, 9.459], [3.832, 0.661, 11.422], [3.834, 5.498, 11.589], [1.279, 6.73, 11.616], [1.278, 2.036, 11.707], [3.834, 2.747, 13.308], [1.28, 4.7, 13.33], [2.563, 7.576, 13.839], [-0.004, 7.576, 13.838], [3.835, 5.22, 14.293], [1.281, 2.24, 14.348], [3.834, 1.397, 15.787], [1.282, 6.088, 15.783], [2.558, 3.745, 16.236], [0.001, 3.743, 16.237], [1.279, 0.881, 16.772], [3.836, 6.595, 16.748], [3.834, 1.745, 18.55], [1.281, 2.934, 18.533], [1.284, 5.754, 18.538], [3.838, 4.562, 18.523], [3.838, 6.643, 20.229], [1.281, 0.866, 20.27]]}, "structure_relaxed_in_r2scan": {"lattice_angstrom": [[5.11, 0.0, 0.0], [0.0, 7.665, 0.0], [1.271, -1.163, 33.342]], "species": ["Hf", "Hf", "Si", "Si", "Si", "Si", "Hf", "Hf", "Hf", "Hf", "N", "N", "N", "N", "B", "B", "B", "B", "B", "B", "N", "N", "N", "N", "N", "N", "B", "B", "B", "B", "B", "B", "N", "N", "N", "N", "N", "N", "B", "B", "B", "B", "B", "B", "N", "N", "N", "N", "N", "N", "B", "B", "B", "B", "B", "B", "N", "N", "N", "N", "N", "N", "B", "B", "B", "B", "B", "B", "N", "N", "N", "N", "N", "N", "B", "B", "B", "B", "B", "B", "N", "N", "N", "N", "N", "N", "B", "B", "B", "B", "B", "B", "N", "N", "N", "N", "N", "N", "B", "B", "B", "B", "B", "B", "N", "N", "N", "N", "N", "N", "B", "B", "B", "B", "B", "B", "N", "N", "N", "N", "N", "N", "B", "Hf", "Hf", "Hf", "Si", "Hf", "Si", "Hf", "Hf", "Hf", "Hf", "Hf", "Si", "Si", "Si", "Si", "Hf", "Hf", "Hf", "Hf", "Hf", "Si", "Hf", "Si", "Hf", "Hf"], "cartesian_positions_angstrom": [[1.287, 5.04, -12.464], [3.835, 5.032, -12.437], [0.022, 7.395, -11.97], [2.515, 2.662, -11.898], [0.056, 3.437, -10.76], [2.559, 6.609, -10.674], [3.862, 1.212, -9.923], [1.276, 1.12, -9.743], [5.104, 5.932, -9.524], [2.549, 3.952, -9.346], [3.787, 2.432, -8.174], [1.313, 2.481, -8.143], [1.284, 5.172, -8.097], [3.82, 5.185, -8.089], [-0.003, 2.546, -7.338], [2.551, 2.49, -7.262], [2.549, 5.173, -7.218], [5.111, 5.082, -7.211], [0.348, 7.675, -7.215], [2.123, 0.011, -6.95], [5.111, 3.81, -6.342], [0.013, 1.275, -6.353], [2.558, 3.83, -6.323], [2.562, 6.425, -6.307], [2.564, 1.252, -6.296], [0.019, 6.395, -6.324], [1.283, 3.823, -5.443], [3.835, 3.826, -5.446], [3.853, 1.258, -5.438], [3.853, 6.42, -5.43], [1.254, 1.297, -5.387], [1.254, 6.375, -5.379], [3.838, 2.55, -4.529], [3.837, 5.118, -4.533], [1.276, 5.106, -4.516], [1.276, 2.559, -4.511], [3.836, 7.669, -4.506], [1.27, 0.0, -4.494], [2.556, 0.003, -3.601], [2.561, 2.555, -3.615], [2.56, 5.106, -3.619], [5.107, 0.0, -3.6], [5.106, 2.558, -3.614], [5.106, 5.107, -3.616], [2.555, 1.278, -2.71], [2.555, 3.832, -2.71], [2.555, 6.387, -2.71], [5.11, 1.278, -2.71], [5.11, 3.832, -2.71], [5.11, 6.387, -2.71], [3.832, 6.387, -1.807], [3.832, 1.278, -1.807], [3.832, 3.832, -1.807], [1.278, 6.387, -1.807], [1.278, 1.278, -1.807], [1.278, 3.832, -1.807], [3.832, 7.665, -0.903], [3.832, 2.555, -0.903], [3.832, 5.11, -0.903], [1.278, 7.665, -0.903], [1.278, 2.555, -0.903], [1.278, 5.11, -0.903], [0.0, 5.11, 0.0], [0.0, 0.0, 0.0], [0.0, 2.555, 0.0], [2.555, 5.11, 0.0], [2.555, 0.0, 0.0], [2.555, 2.555, 0.0], [0.0, 6.387, 0.903], [0.0, 1.278, 0.903], [0.0, 3.832, 0.903], [2.555, 6.387, 0.903], [2.555, 1.278, 0.903], [2.555, 3.832, 0.903], [1.278, 3.832, 1.807], [1.278, 6.387, 1.807], [1.278, 1.278, 1.807], [3.832, 3.832, 1.807], [3.832, 6.387, 1.807], [3.832, 1.278, 1.807], [1.278, 5.11, 2.71], [1.278, 7.665, 2.71], [1.278, 2.555, 2.71], [3.832, 5.11, 2.71], [3.832, 7.665, 2.71], [3.832, 2.555, 2.71], [2.55, 2.557, 3.613], [2.556, 5.118, 3.612], [2.555, -0.004, 3.612], [0.004, 2.553, 3.612], [-0.001, 5.114, 3.614], [-0.0, 0.004, 3.614], [5.11, 3.838, 4.51], [2.553, 3.844, 4.509], [5.109, 1.274, 4.521], [0.002, 6.392, 4.52], [2.554, 1.271, 4.513], [2.555, 6.388, 4.526], [3.832, 3.835, 5.408], [3.829, 1.294, 5.417], [1.276, 3.84, 5.412], [3.835, 6.381, 5.419], [1.279, 1.28, 5.419], [1.277, 6.384, 5.434], [3.834, 2.575, 6.293], [1.275, 2.563, 6.293], [3.832, 7.656, 6.318], [3.832, 5.113, 6.329], [1.279, 5.119, 6.345], [1.279, 7.652, 6.343], [2.515, 2.566, 7.209], [0.038, 2.569, 7.212], [2.603, 0.024, 7.236], [5.063, 0.025, 7.234], [2.582, 5.081, 7.251], [5.084, 5.083, 7.248], [2.582, 1.311, 8.09], [5.08, 1.311, 8.091], [2.546, 3.814, 8.118], [0.003, 3.818, 8.119], [5.062, 6.377, 8.245], [2.6, 6.376, 8.246], [3.831, 6.225, 9.094], [1.276, 0.323, 9.291], [3.831, 2.55, 9.34], [1.276, 4.761, 9.465], [3.832, 0.805, 11.511], [3.834, 5.664, 11.613], [1.279, 6.874, 11.688], [1.278, 2.111, 11.775], [3.833, 2.884, 13.354], [1.278, 4.825, 13.376], [2.56, 7.696, 13.91], [-0.002, 7.695, 13.911], [3.832, 5.346, 14.347], [1.278, 2.373, 14.403], [3.836, 1.534, 15.849], [1.281, 6.211, 15.855], [2.556, 3.872, 16.312], [0.0, 3.875, 16.304], [1.279, 1.006, 16.853], [3.837, 6.73, 16.844], [3.823, 1.878, 18.614], [1.266, 3.048, 18.599], [1.283, 5.852, 18.606], [3.844, 4.682, 18.597], [3.838, 6.775, 20.27], [1.258, 0.954, 20.252]]}}], "notes_on_the_results": {"notes": ["the search could add or remove atoms at the chemical potentials given, as if from a reservoir, and the interface energy includes what that gained; had the two crystals been their only source, with pure elements left over, the same cells would give 4.14 J/m², or less if those elements reacted in turn"]}, "run_times": ["structure search with the learned potential PET-MAD (148 atoms): 1,296 s on 16 vCPUs (AMD EPYC).", "r²SCAN relaxation in our DFT code (148 atoms): 344 s on 16 vCPUs (Intel Xeon).", "r²SCAN single point in our DFT code (148 atoms): 522 s on 16 vCPUs (AMD EPYC)."]}